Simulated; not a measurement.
{"formula": "Cu2GaAlO4", "space_group": "P-3m1", "property": "point defect", "of": {"defect": "Si on Ga's site"}, "method": {"name": "r²SCAN supercell at one k-point, searched from several starting structures in PBEsol, corrected for its size, and set against HSE06's band edges", "program": "VASP 6.6.1, with our DFT code for the band edges and the permittivity, and pydefect 0.10.1 for the correction"}, "notes": ["Charges from +1 to −1 were calculated, in a supercell of 96 atoms whose images lie 10.1 Å apart. There, at one mean-value k-point, away from Γ, VASP relaxed ten defect structures with PBEsol, and then, with r²SCAN, the best at each charge that the defect held. A relaxation stops, often at its first step in the second functional, once it is predicted to gain under 4 meV more in the first or 8 meV in the second, and that gain is counted. One that runs out of steps may have up to 50 meV left. The size correction (after Kumagai and Oba) uses a static permittivity of 6.8 to 10.7 by axis.", "O₂ is taken as no richer than at 1000 K and 1 bar, and all else is at 0 K.", "The remaining notes are on the crystal's structure and ground state.", "r²SCAN binds monovalent Cu in oxides too weakly against divalent Cu and the metal, by about 0.1 eV for each Cu atom in our test against measurement. So it makes Cu₂O unstable against CuO and Cu, though the real one is stable.", "r²SCAN puts Cu's and Ag's filled d levels too high, so such a compound's gap is typically 0.8 to 1.5 eV too narrow, and can close."], "caution": "Some of these results are doubtful; see the notes after them.", "values": {"host_band_gap_eV": 2.89, "stable_charges": [1, 0], "transition_levels": [{"charges": "+1/0", "above_valence_band_eV": 2.8, "below_conduction_band_eV": 0.09, "kind": "shallow donor"}], "formation_energy_with_fermi_level_at_valence_band_top_eV": {"+1": 0.03, "0": 2.83}, "formation_energy_with_fermi_level_in_mid_gap_eV": 1.48, "growth_for_these_energies": {"favours_the_defect": "most", "chemical_potentials_from_elements_at_0_K_eV": {"Si": -5.78, "Ga": -2.76}, "in_equilibrium_with": ["the phases into which the crystal would decompose, in its place", "elemental Cu", "solid CuGaO₂ from the Materials Project", "solid SiO₂ from the Materials Project"]}}, "structure": {"cell": {"a": 2.905, "c": 11.375}, "sites": [["Cu", "2d", "1/3", "2/3", 0.2534], ["Ga", "1a", 0, 0, 0], ["Al", "1b", 0, 0, 0.5], ["O", "2d", "1/3", "2/3", 0.0905], ["O", "2d", "1/3", "2/3", 0.4167]], "relaxed_in": "r²SCAN", "starting_structure": "a calculated one from the Open Quantum Materials Database"}, "ground_state": {"method": "r²SCAN", "program": "our DFT code", "energy_above_hull_meV_per_atom": 10, "magnetic_order": "none"}, "notes_on_the_results": {"notes": ["Aligned by the mean electrostatic potential, HSE06's valence-band top lies 0.84 eV below r²SCAN's, and its conduction-band bottom 0.31 eV above r²SCAN's, whose gap is 1.74 eV with the supercell's settings. Unless it is said below, a deep level stays put while those edges move, so its depth changes by that edge's shift.", "The level (+1/0) is shallow: no deeper state of its electron was found by a search that began in PBEsol, and a hydrogen-like model with a calculated band mass of 0.57 free-electron masses binds it by roughly 0.091 eV.", "At a charge of +1, it has 6 O at 1.81 Å, where Ga had 6 O at 1.97 Å.", "These energies put the crystal 10 meV per atom above its competing phases of other formulas, which is within the functional's error, so it is taken as level with them, which narrows the chemical potentials' range or fixes them.", "At a charge of −1 the extra electrons spread widely from each of the search's usual starting structures that settled in PBEsol, whose conduction band lies too low. So three distorted starting structures were relaxed again at a k-point where that band lies 0.70 eV higher. The lowest structure that kept those electrons localised was relaxed in r²SCAN at the usual k-point, and kept them there too.", "With the Fermi level at the valence-band top, the formation energy is 7.08 eV at a charge of −1. By these runs that charge is never stable, and in a larger cell the defect may not keep it.", "Only the nearest neighbours are listed, so longer bonds may be left out. HSE06 often makes so wide a gap too narrow, by a few tenths of an eV or, in the widest, by over 2 eV, so levels may lie further from one edge or both than is given, and one just inside the true gap may be missed. The edges' error also passes into the formation energies of charged states, and of those with a shallow or localised carrier."], "on_the_method": {"known_error": "Twenty donors' levels were 0.15 eV from measured ones on average, but the seven deeper than 0.1 eV were 0.4 off and the worst 1.4; formation energies were 0.5 eV off for Schottky and Frenkel pairs, nearly all in halides, and a like calculation of neutral oxygen vacancies was 0.8 eV off."}}, "run_times": {"this_property": ["Our DFT code, r²SCAN single point (8 atoms, 128 k-points): 5 s on 4 vCPUs (AMD EPYC).", "Our DFT code, HSE06 single point with band energies (8 atoms, 128 k-points, bands at 3 k-points): 24 s on 16 vCPUs (AMD EPYC).", "Our DFT code, r²SCAN single point with band energies (8 atoms, 300 k-points, bands at 4 k-points): 7 s on 4 vCPUs (AMD EPYC).", "Our DFT code, r²SCAN DFPT Γ-point phonons, permittivity and Born charges with their ground state (8 atoms, 225 k-points, further k-points of its own for the field's response): 20 s on 16 vCPUs (AMD EPYC).", "pydefect, finite-size charge corrections, 10 runs: 2 to 3 s each on 4 vCPUs (AMD EPYC), summing to 27 s.", "Its runs, timed or not, include those on the perfect crystal, and any on an element, but not those behind its hull of competing phases."]}}